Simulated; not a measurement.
{"formula": "CoSO4", "space_group": "Cmcm", "property": "surface energy and band edges", "of": {"face": "(1 1 2)", "termination": "O, with O at 0.27 Å and O at 0.47 Å beneath it as cut"}, "method": {"name": "r²SCAN+U (U = 2.3 eV on Co) on a slab", "program": "dft"}, "notes": ["The cut breaks 7.8 Co–O (2.16 Å) and 3.9 S–O (1.46 Å) bonds per nm², for the two new faces together.", "In the slab, the orbitals that have a U started from the crystal's own filling. The free atoms were slightly shaken. The outer ions' other fillings weren't searched, and one may lie lower.", "The slab is bare and stoichiometric. A learned potential (PET-OMat) chose its cut and starting positions, from which r²SCAN+U relaxed it.", "The remaining notes are on the crystal's structure and ground state.", "In our tests on oxides, the gap in r²SCAN with a U missed measured ones by 0.5 eV on average, and was about as often too wide as too narrow.", "r²SCAN+U can choose the wrong magnetic order, or give one to a crystal that really has none."], "caution": "Some of these results are doubtful; see the notes after them.", "structure": {"cell": {"a": 5.19, "b": 7.905, "c": 6.536}, "sites": [["Co", "4a", 0, 0, 0], ["S", "4c", 0, 0.3508, 0.25], ["O", "8f", 0, 0.2503, 0.0624], ["O", "8g", 0.2348, 0.4616, 0.25]], "relaxed_in": "r²SCAN+U (U = 2.3 eV on Co)", "starting_structure": "a calculated one from the Materials Project", "slab": {"atoms": 96, "thickness_A": 10.4, "surface_cell": {"a": 9.46, "b": 11.5, "gamma": 70.9}}}, "values": {"surface_energy_J_per_m2": null, "ionisation_energy_eV": null, "electron_affinity_eV": null}, "ground_state": {"method": "r²SCAN+U", "program": "dft", "energy_above_hull_meV_per_atom": 0, "magnetic_order": "antiferromagnetic"}, "notes_on_the_results": {"notes": ["The slab, or the cell that it's set against, may not have kept the crystal's state of spins and orbitals. So its figures are unreliable, and none is given as a value."], "on_the_method": {"known_error": "None applies, since it gives no value."}}, "run_times": {"this_property": ["The learned potential PET-OMat, first guess at the structure, which DFT may not use (24 atoms): 7 s on 4 vCPUs (AMD EPYC).", "The learned potential PET-OMat, screening and relaxations of candidate slabs, 4 runs: from 2.6 min (at most 96 atoms, 1 face) to 8.3 min (at most 96 atoms, 9 faces) on 16 vCPUs, summing to 20 min.", "r²SCAN+U relaxation in a fixed cell, 10 runs (spin-polarised): from 94 s (24 atoms, 60 k-points, 6 steps) to 22 min (144 atoms, 6 k-points, cell with vacuum, 6 steps) on 16 vCPUs (Intel Xeon), summing to 76 min.", "r²SCAN+U single point (24 atoms, 60 k-points, spin-polarised): 60 s on 4 vCPUs (Intel Xeon).", "r²SCAN+U single point, 12 runs (spin-polarised): from 12 s (24 atoms, 72 k-points) to 7.8 min (120 atoms, 12 k-points, cell with vacuum) on 16 vCPUs, summing to 26 min.", "r²SCAN+U single point with band energies, 3 runs (bands at 17 k-points, spin-polarised, cell with vacuum): from 6.3 min (120 atoms, 12 k-points) to 9.5 min (144 atoms, 6 k-points) on 16 vCPUs (Intel Xeon), summing to 24 min.", "r²SCAN+U single point with band energies, 2 runs (24 atoms, bands at 1 k-point, spin-polarised): 20 s (24 k-points) and 22 s (36 k-points) on 4 vCPUs (Intel Xeon).", "HSE06 single point (24 atoms, 24 k-points, spin-polarised): 20 s on 16 vCPUs (AMD EPYC).", "HSE06 single point, unfinished, 2 runs (72 atoms, 4 k-points, spin-polarised, cell with vacuum): 10 to 20 h each on 16 vCPUs (Intel Xeon).", "HSE06 single point, unfinished (96 atoms, 4 k-points, spin-polarised, cell with vacuum): 5.0 h on 32 vCPUs (Intel Xeon).", "Together these used 679 vCPU-hours.", "These runs were for 4 cuts of its faces together."]}}